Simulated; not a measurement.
{"formula": "Mg3HgS4", "space_group": "P-43m", "property": "point defect", "of": {"defect": "Li on Mg's site"}, "method": {"name": "HSE06 supercell at one k-point, with the atoms held where r²SCAN left them after a search in PBEsol, and corrected for its size", "program": "VASP 6.6.1, with our DFT code for the band gap and the permittivities, and pydefect 0.10.1 for the correction"}, "notes": ["Charges from +1 to −1 were calculated, in a supercell of 48 atoms whose images lie 9.9 Å apart. There, at one mean-value k-point, away from Γ, VASP relaxed nine defect structures with PBEsol, and then, with r²SCAN, the best at each charge that the defect held. A relaxation stops, often at its first step in the second functional, once it is predicted to gain under 4 meV more in the first or 8 meV in the second, and that gain is counted. One that runs out of steps may have up to 50 meV left. The size correction (after Kumagai and Oba) uses a static permittivity of 8.5.", "This Li has no valence electron left to give once the defect's charge is −1, so at +1 the further holes are on the host's atoms. Only the nearest neighbours are listed, so longer bonds may be left out.", "The remaining notes are on the crystal's structure and ground state.", "The gap in r²SCAN is typically 20 to 30% too narrow, by our tests."], "caution": "Some of these results are doubtful; see the notes after them.", "structure": {"cell": {"a": 5.724}, "sites": [["Mg", "3c", 0, 0.5, 0.5], ["Hg", "1a", 0, 0, 0], ["S", "4e", 0.2587, 0.2587, 0.2587]], "relaxed_in": "r²SCAN", "starting_structure": "a calculated one, made by putting other elements into a structure from the Materials Project or the Crystallography Open Database and relaxing it with the learned potential PET-OMat"}, "values": {"host_band_gap_eV": 2.98, "stable_charges": [1, -1], "transition_levels": [{"charges": "+1/-1", "above_valence_band_eV": 1.02, "below_conduction_band_eV": 1.96}]}, "ground_state": {"method": "r²SCAN", "program": "our DFT code", "energy_above_hull_meV_per_atom": 34, "magnetic_order": "none"}, "notes_on_the_results": {"notes": ["VASP then ran HSE06 on four of the defect's structures and on the perfect cell, with the atoms held. Those are the states that were stable in r²SCAN or might become so, and the hybrid hasn't tested any other charge. The valence-band top is the perfect cell's highest level, moved by r²SCAN's step from its k-point to the true top, and the gap of 3.0 eV is HSE06's by our DFT code. These values leave out spin–orbit coupling, which narrows the ground state's gap by 0.02 eV.", "As the Fermi level rises through the gap, the defect's charge goes from +1 to −1. (+1/−1) lies 1.02 eV above the valence-band top and 1.96 eV below the conduction-band bottom. It takes more than one electron at once (negative U), and there the charge 0 lies 0.58 eV higher.", "Counting from the valence-band top, the study from r²SCAN's energies, in the same gap, has (+1/−1) at 0.88 eV.", "At a charge of −1, it has 4 S at 2.43 Å, where Mg had 4 S at 2.45 Å. At a charge of +1, it has 4 S at 2.31 to 2.44 Å, where Mg had 4 S at 2.45 Å, and lies 0.4 Å off the site, and 2 S atoms have moved 0.9 Å off their sites, and two S have formed a bond of 2.12 Å.", "HSE06 often makes so wide a gap too narrow, by a few tenths of an eV or, in the widest, by over 2 eV, so levels may lie further from one edge or both than is given, and one just inside the true gap may be missed.", "Another form of this crystal is 4 meV per atom lower, so this one may be unstable to a distortion that this supercell can't hold."], "on_the_method": {"known_error": "Only two deep acceptors' levels were checked, which were 0.06 and 0.13 eV deeper than measured."}}, "run_times": {"this_property": ["Our DFT code, r²SCAN single point (8 atoms, 54 k-points): 3 s on 4 vCPUs (AMD EPYC 9R45).", "Our DFT code, HSE06 single point with band energies (8 atoms, 54 k-points, bands at 2 k-points): 20 s on 16 vCPUs (AMD EPYC).", "Our DFT code, r²SCAN single point with band energies (8 atoms, 5×5×5 k-mesh, bands at 4 k-points): 5 s on 4 vCPUs (Intel Xeon 6975P-C).", "Our DFT code, r²SCAN DFPT Γ-point phonons, permittivity and Born charges with their ground state (8 atoms, 5×5×5 k-mesh, further k-points of its own for the field's response): 23 s on 16 vCPUs (AMD EPYC).", "pydefect, finite-size charge corrections, 14 runs: 2 to 3 s each on 4 vCPUs, summing to 34 s.", "Its runs, timed or not, include those on the perfect crystal, and the semilocal search for the defect's structures."]}}